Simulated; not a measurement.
{"molecule": "Ge(NMe2)", "what": "The cross section and rate for the ionisation of (dimethylamido)germanium by electrons, with its polarisability, in the gas", "formula": "C2H6GeN", "ligands": {"NMe2": "dimethylamido"}, "about": "Each species is calculated as one molecule in vacuum, in its lowest form found. Molecules are chosen to fill series, and some have never been made.", "series": ["The ions of M(NMe2), in the gas", "The ions of GeX, in the gas", "The ions of GeHₙ(NMe2), in the gas", "The ions of GeMeₙ(NMe2), in the gas", "The ions of GeClₙ(NMe2), in the gas", "The ions of Ge(NMe2)ₙ, in the gas"], "method": {"structure": "The lowest form found of the neutral, a doublet, from starts that the learned potential OrbMol-v2 proposed. It was relaxed in ωB97X-D3(BJ), in PySCF.", "cross_section": "The binary-encounter-Bethe (BEB) model of Kim and Rudd (Phys. Rev. A 50, 3954), a formula with no fitted constant, on the binding and kinetic energies of Hartree–Fock orbitals from PySCF 2.15.1. Those are in def2-TZVP. The level with the largest share (96%) of the orbital that ωB97X-D3(BJ)'s ion lacks is moved to ωB97M-V's vertical ionisation energy, as is any that lies above that, and the others keep Hartree–Fock's energies, which are often too deep. The rates depend strongly on those levels, so they're rougher than the peak. It's the total over all the ions that a collision gives, but leaves out excitation followed by autoionisation. Orbitals of like energies are listed together. Atoms beyond Ne have that basis uncontracted, and SBKJC core potentials, after Huo and Kim (Chem. Phys. Lett. 319, 576). Ionisation from those cores is left out.", "on_G₀W₀'s_levels": "The same sum, on ωB97X-D3(BJ)'s orbitals in that basis, with their binding energies from PySCF's G₀W₀ (density-fitted, by analytic continuation), and with no level moved. Each estimates a band of the photoelectron spectrum, without spin–orbit coupling, though beyond about 20 eV a real band often breaks up into satellites. Levels that DFT puts deeper than 40 eV only keep DFT's energies, and are marked so. A level's make-up is Löwdin's, in the free atoms' orbitals. Each spin has levels of its own, which only roughly stand for the ion's multiplets.", "dipole_and_polarisability": "ωB97M-V without its VV10 term, in PySCF, with all electrons in x2c-TZVPPall and diffuse functions. The polarisability is the electronic part alone, from the dipole in small static fields."}, "checks_against_measurements": ["On 13 measured peak cross sections of main-group molecules (etchants, CO2 and halides of Si, Ga, Ge and Sn), BEB on Hartree–Fock's levels is off by a mean of 1.54 Å² (20.6%), and it misses the limits that were set beforehand (20% in values, 50% in their differences, and 85% of those with the right sign). Its mean signed error is -9.8%, and its largest is 3.71 Å². Its differences between related molecules are 38% off, and 10 of the 11 that are clearly not zero have the right sign. On those 13, BEB on G₀W₀'s levels is off by 22.7%, and misses the limits too. On 7 more (alcohols, oxides of nitrogen and C2H2), which are too few to judge, the two are off by 12.5% and 20.6%, or 16.1% and 19.5% with a rough value for SiMe4.", "The rates, and the cross sections away from the peak, aren't checked.", "On 240 measured photoelectron bands up to 20 eV, of 50 small closed-shell molecules with no metal (matched in order), G₀W₀ is off by a mean of 0.24 eV (1.6%) and at most 1.0 eV, which passes the limit of 3% that was set beforehand. On 58 measured first bands of closed shells, many with heavy atoms, G₀W₀ is off by a mean of 0.15 eV (1.3%) and at most 0.5 eV, which passes the limit of 3% that was set beforehand. Radicals' aren't checked.", "On 16 measured polarisabilities (of hydrides, halides, three metallocenes and OsO4), ωB97M-V is off by a mean of 0.31 Å³ (3.6%), which passes the limit of 6% that was set beforehand, as do its trends. It had no case like this one, so this counts as unchecked."], "vertical_ionisation_energy_eV": {"ωB97M-V": 6.47, "PBE0-D3(BJ)": 6.55, "r²SCAN-D4": 6.62, "B2GP-PLYP-D3(BJ)": 6.45, "CCSD(T)": 6.51}, "Hartree–Fock_orbitals_[binding_eV,kinetic_eV,electrons]": [[7.0, 12.2, 1, "moved to the ionisation energy"], [9.6, 36.0, 1], [9.9, 38.3, 1], [10.4, 22.1, 1], [11.3, 27.7, 1], [14.1, 34.0, 2], [14.7, 27.0, 3], [15.2, 23.3, 1], [16.5, 34.1, 2], [16.9, 26.1, 2], [18.1, 28.0, 1], [18.7, 26.3, 1], [23.2, 36.6, 2], [26.0, 37.0, 2], [32.5, 46.4, 2], [306.1, 435.9, 4], [423.3, 601.9, 2]], "BEB_cross_section_Å²": {"8 eV": 0.504, "10 eV": 1.12, "12 eV": 1.98, "15 eV": 3.23, "20 eV": 5.67, "30 eV": 9.04, "50 eV": 11.5, "70 eV": 11.7, "100 eV": 11.1, "200 eV": 8.53, "500 eV": 4.88, "1000 eV": 2.93}, "its_peak": {"eV": 65, "Å²": 11.8}, "BEB_rate_coefficient_for_Maxwellian_electrons_m³_per_s": {"kT = 2 eV": {"value": 1.3e-15, "with_the_methods'_highest_and_lowest_ionisation_energies": [1.2e-15, 1.4e-15]}, "kT = 3 eV": {"value": 6.1e-15, "with_the_methods'_highest_and_lowest_ionisation_energies": [5.7e-15, 6.1e-15]}, "kT = 5 eV": {"value": 2.6e-14, "with_the_methods'_highest_and_lowest_ionisation_energies": [2.5e-14, 2.6e-14]}, "kT = 10 eV": {"value": 1e-13, "with_the_methods'_highest_and_lowest_ionisation_energies": [9.9e-14, 1e-13]}}, "on_G₀W₀'s_levels": {"G₀W₀_levels_[binding_eV,kinetic_eV,electrons,make-up]": [[6.7, 12.6, 1, "97% Ge 4p"], [9.1, 37.3, 2, "63% N 2p"], [10.2, 26.7, 1, "36% Ge 4s, 26% Ge 4p"], [10.8, 29.9, 1, "27% Ge 4s, 27% N 2p"], [13.3, 34.2, 2, "53% C 2p, 32% H 1s"], [14.0, 24.3, 1, "37% C 2p, 29% Ge 4s"], [14.1, 28.2, 2, "59% C 2p, 38% H 1s"], [14.3, 23.2, 1, "39% C 2p, 30% Ge 4s"], [15.4, 35.3, 2, "47% C 2p, 30% N 2p"], [15.7, 26.4, 2, "52% C 2p, 25% H 1s"], [16.9, 27.2, 2, "30% N 2p, 29% C 2p"], [20.6, 37.0, 2, "27% H 1s, 23% C 2s"], [23.1, 38.3, 2, "48% C 2s, 31% H 1s"], [27.8, 47.2, 2, "45% N 2s, 24% C 2s"], [280.1, 435.5, 4, "99% C 1s", "DFT's"], [392.3, 601.4, 2, "100% N 1s", "DFT's"]], "BEB_cross_section_Å²": {"8 eV": 0.405, "10 eV": 1.09, "12 eV": 2.01, "15 eV": 3.44, "20 eV": 6.22, "30 eV": 9.92, "50 eV": 12.5, "70 eV": 12.7, "100 eV": 12.0, "200 eV": 9.19, "500 eV": 5.24, "1000 eV": 3.14}, "its_peak": {"eV": 64, "Å²": 12.8}, "BEB_rate_coefficient_for_Maxwellian_electrons_m³_per_s": {"kT = 2 eV": 1.3e-15, "kT = 3 eV": 6.1e-15, "kT = 5 eV": 2.7e-14, "kT = 10 eV": 1.1e-13}, "agreement": "Its first level, at 6.65 eV, is 3% above ωB97M-V's vertical ionisation energy. Its peak is 9% above that on Hartree–Fock's levels, and its rate at kT = 3 eV is 1% above theirs."}, "in_ωB97M-V": {"dipole_moment_D": 1.52, "mean_polarisability_Å³": 11.3}, "atoms_in_ωB97X-D3(BJ)_Å": "Ge 0.000 0.000 0.000; C 0.648 -2.258 1.674; N 0.906 -0.876 1.305; C 1.966 -0.271 2.093; H 1.545 -2.875 1.534; H -0.153 -2.666 1.056; H 0.350 -2.334 2.727; H 1.714 -0.277 3.161; H 2.121 0.763 1.779; H 2.910 -0.818 1.968", "run_times": ["ωB97X-D3(BJ) relaxations of a neutral species, with its vibrations, and its single points in four functionals and with spin–orbit coupling, and its ions at that structure, its Hartree–Fock orbitals and its dipole in small fields, in PySCF (10 atoms): 820 s on 4 vCPUs (AMD EPYC).", "ωB97X-D3(BJ) single points of a neutral and its cation, with the neutral's Hartree–Fock orbitals and G0W0 levels, in PySCF (10 atoms): 84 s on 4 vCPUs (Intel Xeon)."]}